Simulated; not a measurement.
{"subject": "Diffusion of one Ru adatom on Rh(111) with a quarter monolayer of I", "series": ["Adatoms on Rh(111) with a quarter monolayer of I, in which the adatom changes", "Ru adatoms on Rh(111), with a quarter monolayer of an adsorbate, in which the adsorbate changes"], "substrate": "The cell has Rh₆₄I₄ and one adatom, in 10.69 × 10.69 Å at 60°, and is 23.9 Å high. It was cut from the fcc crystal (a = 3.780 Å in PBEsol), with close-packed rows along x, and its lowest 32 atoms are held. The added element's arrangement is a chosen model, p(2×2) and begun in the fcc hollows, and wasn't compared with others, such as mixed, clustered or misfitted ones. The clean slab was relaxed in each semilocal method, also from one random shake, which found nothing lower by over 0.02 eV. No other reconstruction was tried, whatever the real face does.", "method": {"PBEsol": "Plane-wave PAW in the DFT code, with a cutoff of 420 eV (the middle of a smooth one), 3 × 3 k-points centred on Γ, Gaussian smearing of 0.15 eV extrapolated to zero, and a dipole correction. Spin is collinear, with a free moment. Each site and saddle is converged to 0.03 eV/Å on DFT's own forces, and each saddle's DFT curvature along its path is negative or nearly zero, unless a doubt says otherwise. Forces had an SCF tolerance of 1e-6 eV an atom, which is looser than the default. Each energy had the default, and the program's search for lower electronic states. In a magnetic slab that search keeps the order of the slab's moments.", "r²SCAN+rVV10": "Converged in the same way at its own lattice constant (+0.2%), with a cutoff of 450 eV. Its points began at PBEsol's, and it had no search of its own for other sites or paths.", "RPBE": "Converged in the same way at its own lattice constant (+1.9%), with a cutoff of 420 eV. Its points began at PBEsol's, and it had no search of its own for other sites or paths.", "search": "The learned potential PET-MAD-S v1.6.0 and then PET-OMAD-S v1.0.0, corrected to this case's 45 PBEsol points, proposed the structures. From 9 unlike places it found 6 sites and traced 13 paths between sites. Exchange with the surface's atoms isn't covered. Every energy here is DFT's, but which sites a saddle joins, and the stability of each point in other directions, rest on that corrected potential.", "left_out": "The energies have no zero-point or thermal part, and no spin–orbit coupling. The cell is neutral, and the surface has no defects but those named."}, "known_errors": ["No measurement on a strained, capped, alloyed or partly covered metal was compared. Against 87 measured barriers on flat faces, mostly of metals, r²SCAN+rVV10's median error is 26% (0.08 eV), more often too high than too low, which misses our mark of 20%. Between cases that share an adatom or a substrate and differ by over 0.1 eV, it has the right order in 169 of 186 pairs, with a mean error of 47% of the mean difference. The measurements have errors too, and those of different laboratories sometimes differ severalfold. On the 67 that all three have, the median errors are 25% in r²SCAN+rVV10, 26% in PBEsol and 19% in RPBE.", "Against 26 measured adsorption energies of metal atoms, nearly all on metals, r²SCAN+rVV10's median error is 26% (0.53 eV; always guessing the measured median gives 15%), and it binds too strongly in 21. That misses our mark of 10%.", "A harder search from other starts, begun on another potential, was made for 24 random cases of this sort. It changed none of 31 barriers by over 0.03 eV, and 2 more had a value in only one of the searches. Rearranged structures are only met by chance, and it met one over 0.1 eV below the usual search's lowest in 1 of those cases. In one its lowest site was 1.6 eV (20%) higher.", "In 15 random cases on flat metals, two more layers with a finer k-mesh and more vacuum changed barriers by a mean of 0.01 eV (2% of their mean size) and at most 0.03 eV, and adsorption energies by a mean of 0.04 eV (1% or less of their mean size) and at most 0.14 eV. In 1 case the larger cell gave no barrier. In one more the two cells' lowest sites were unlike structures, 2.8 eV apart.", "In 11 random cases on flat metals, a wider cell changed barriers by a mean of 0.01 eV (3% of their mean size) and at most 0.07 eV, and adsorption energies by a mean of 0.04 eV (1% of their mean size) and at most 0.11 eV. In one more the two cells' lowest sites were unlike structures, 1.1 eV apart."], "meanings": "An adsorption energy is from the clean slab and the free atom, and is negative where the atom binds. A barrier for hopping is the highest saddle on the lowest route that was found from the adatom's lowest site to a copy of it, less that site's energy. A structure counts as rearranged, and not as a site, if an atom of the slab has left its place, or if the adatom lies over 2 Å below where it would touch the slab from above (by covalent radii). The capping I isn't counted in that height, so a site may lie between the caps or under them. At a site the I may have moved to the next hollow, but not off the slab.", "doubts": ["Some of these results are doubtful; see the notes after them."], "energies_eV": {"barrier for hopping, in the easiest direction": {"PBEsol": 0.217, "r²SCAN+rVV10": 0.315, "RPBE": 0.382}, "adsorption energy": {"PBEsol": -5.547, "r²SCAN+rVV10": -4.595, "RPBE": -3.994}, "adsorption energy in the rearranged structure": {"PBEsol": -5.579}}, "agreement_between_methods": ["The barrier for hopping spans 0.165 eV among these 3 methods, or 54% of their mean size.", "The adsorption energy spans 1.553 eV among these 3 methods, or 33% of their mean size.", "They agree on the sign of each energy that more than one of them gives."], "rates_per_second": {"about": "At 25, 100, 250 and 400 °C, for crossing one copy of that saddle from the site that its barrier counts from, by transition-state theory with no tunnelling or recrossing. The prefactors haven't been checked against measurements, and an error of 0.1 eV in a barrier changes a rate 49-fold at 25 °C and 5.6-fold at 400 °C.", "hopping, in the easiest direction": {"prefactor": "6.2e12, 7.8e12, 1.1e13, 1.4e13 (assumed to be kT/h, so these rates may be tenfold off or more)", "PBEsol": "1.3e9, 9.1e9, 8.9e10, 3.3e11", "r²SCAN+rVV10": "2.9e7, 4.3e8, 1.0e10, 6.1e10", "RPBE": "2.2e6, 5.4e7, 2.3e9, 1.9e10", "fastest_over_slowest": "6.2e2, 1.7e2, 39, 17"}}, "routes_in_PBEsol": {"barrier for hopping, in the easiest direction": "Routes of this height span the whole plane. On the corrected potential one of them has 12 moves, of 0.0, 2.6, 0.0, 0.7, 0.2, 0.7, 0.0, 1.2, 0.0, 0.7, 0.2 and 0.7 Å, and advances by (5.4, 0.0) Å. A move of under 0.3 Å is the surface's own rearrangement, such as a dimer's flip."}, "sites_and_saddles_in_PBEsol": {"lowest site": {"nearest_neighbours_A": "1 Rh at 2.38, 1 Rh at 2.39, 1 I at 2.63, 1 I at 2.65", "height_over_the_clean_slab's_outermost_atom_A": -0.23, "most_displaced_atom_of_the_slab": "I, by 0.82 Å", "adatom's_Bader_charge_e": 0.15, "adatom's_Hirshfeld_moment_muB": 0.0, "change_in_the_work_function_eV": 0.0, "atoms_around_the_adatom_A": "Ru 0.00 0.00 0.00; Rh -1.40 -0.06 -1.92; Rh 1.43 -0.03 -1.92; I -1.31 2.23 0.48; I 1.30 -2.26 0.46; Rh 0.03 2.22 -1.83; Rh -0.03 -2.36 -1.84; Rh -2.68 2.26 -1.85; Rh 2.66 2.25 -1.89; Rh 2.67 -2.37 -1.84; Rh -2.67 -2.41 -1.89; Rh -0.01 -0.84 -4.08"}, "saddle of the hop": {"energy_over_the_lowest_site_eV": 0.217, "nearest_neighbours_A": "1 Rh at 2.36, 2 I at 2.66, 1 I at 2.68, 2 Rh at 2.81", "height_over_the_clean_slab's_outermost_atom_A": -0.07, "most_displaced_atom_of_the_slab": "I, by 1.60 Å, with its neighbours 1 Ru at 2.66, 1 Rh at 2.67, 1 Rh at 2.68, 1 Rh at 2.75 Å", "adatom's_Bader_charge_e": 0.14, "adatom's_Hirshfeld_moment_muB": 0.31, "cell's_moment_muB": 0.4, "change_in_the_work_function_eV": -0.01, "adatom's_rough_share_of_the_motion_along_the_path": 0.32, "atoms_around_the_adatom_A": "Ru 0.00 0.00 0.00; Rh 0.00 -0.90 -2.19; I 2.58 0.61 0.19; I -2.58 0.61 0.19; I 0.00 -2.67 0.25; Rh 1.30 1.48 -2.00; Rh -1.31 1.48 -2.00; Rh 2.69 -0.89 -2.04; Rh -2.69 -0.89 -2.04; Rh 1.34 -3.22 -2.01; Rh -1.34 -3.22 -2.01"}, "rearranged structure": {"energy_over_the_lowest_site_eV": -0.032, "nearest_neighbours_A": "1 Rh at 2.43, 2 I at 2.64, 1 I at 2.66, 1 Rh at 2.67, 1 Rh at 2.73", "height_over_the_clean_slab's_outermost_atom_A": -0.06, "most_displaced_atom_of_the_slab": "I, by 2.16 Å, with its neighbours 1 Rh at 2.58, 1 Ru at 2.66, 1 Rh at 2.77 Å", "adatom's_Bader_charge_e": 0.12, "adatom's_Hirshfeld_moment_muB": 0.0, "change_in_the_work_function_eV": 0.03, "atoms_around_the_adatom_A": "Ru 0.00 0.00 0.00; Rh -0.96 -0.50 -2.18; I 1.70 2.01 0.22; I -0.69 -2.54 0.25; I -2.55 0.73 0.24; Rh 1.69 -0.51 -2.01; Rh 0.33 1.80 -2.03; Rh 0.41 -2.86 -2.06; Rh -2.32 1.88 -2.06; Rh 3.07 1.82 -2.03; Rh -2.28 -2.82 -2.01; Rh -3.62 -0.48 -2.01"}}, "clean_surface": {"work_function_eV": {"PBEsol": 4.19, "r²SCAN+rVV10": 4.4, "RPBE": 4.24}, "largest_Hirshfeld_moment_of_an_atom_muB": {"PBEsol": 0.0, "r²SCAN+rVV10": 0.64, "RPBE": 0.0}}, "free_atom": {"moment_muB": {"PBEsol": 4.0, "r²SCAN+rVV10": 4.0, "RPBE": 4.0}}, "notes_on_the_results": {"doubts": ["The search met a structure in which the atom has gone beneath the surface, or displaced or reacted with its atoms, and which is 0.03 eV lower in PBEsol. So any barriers are those of a metastable adatom, and the barrier to that structure, which wasn't calculated, may be lower.", "The methods give the adatom unlike spins at its lowest site, with 0.0 μB in PBEsol, 1.9 μB in r²SCAN+rVV10 and 1.1 μB in RPBE.", "The clean slab is magnetic in r²SCAN+rVV10 (up to 0.64 μB on an atom), but not in PBEsol and RPBE. That magnetism may be an error of the functional, which its values then carry."]}, "run_times": ["r²SCAN+rVV10 relaxation of a bulk metal in the DFT code (1 atoms): 9 s on 8 vCPUs (AMD EPYC).", "r²SCAN+rVV10 relaxation of a clean slab (68 atoms): 1,479 s on 16 vCPUs (AMD EPYC).", "PBEsol relaxation of a bulk metal in the DFT code (1 atoms): 8 s on 8 vCPUs (AMD EPYC).", "PBEsol relaxation of a clean slab, 2 runs (68 atoms): 78 to 452 s each on 16 vCPUs (AMD EPYC).", "search for sites and paths on the learned potential PET-MAD-S v1.6.0 (69 atoms): 613 s on 8 vCPUs (AMD EPYC).", "PBEsol single points that steer the search in the DFT code, 16 runs (69 atoms): 160 to 592 s each on 16 vCPUs (AMD EPYC, Intel Xeon, Intel Xeon 6975P-C).", "search for sites and paths on the learned potential PET-OMAD-S v1.0.0, corrected to the DFT points so far, 3 runs (69 atoms): 234 to 750 s each on 8 vCPUs (AMD EPYC, Intel Xeon).", "search for sites and paths on the learned potential PET-OMAD-S v1.0.0, corrected to the DFT points so far (69 atoms): 482 s on 16 vCPUs (AMD EPYC).", "PBEsol points that settle a minimum, and its search for lower states, in the DFT code, 2 runs (69 atoms): 548 to 843 s each on 16 vCPUs (AMD EPYC, Intel Xeon).", "PBEsol points that settle a saddle, and its search for lower states, in the DFT code, 3 runs (69 atoms): 432 to 1,163 s each on 16 vCPUs (AMD EPYC, AMD EPYC 9755, Intel Xeon 6975P-C).", "PBEsol single point of a clean slab, with the search for lower states, in the DFT code (68 atoms): 427 s on 16 vCPUs (Intel Xeon).", "PBEsol states of a free atom in the DFT code (1 atoms): 14 s on 8 vCPUs (AMD EPYC).", "r²SCAN+rVV10 single point of a clean slab, with the search for lower states, in the DFT code (68 atoms): 652 s on 16 vCPUs (Intel Xeon).", "r²SCAN+rVV10 states of a free atom in the DFT code (1 atoms): 40 s on 8 vCPUs (AMD EPYC).", "r²SCAN+rVV10 points that settle a minimum, and its search for lower states, in the DFT code (69 atoms): 1,391 s on 16 vCPUs (Intel Xeon).", "r²SCAN+rVV10 points that settle a saddle, and its search for lower states, in the DFT code, 3 runs (69 atoms): 2,003 to 3,088 s each on 16 vCPUs (AMD EPYC, Intel Xeon).", "RPBE relaxation of a bulk metal in the DFT code (1 atoms): 8 s on 8 vCPUs (AMD EPYC).", "RPBE relaxation of a clean slab, 2 runs (68 atoms): 100 to 345 s each on 16 vCPUs (AMD EPYC, AMD EPYC 9755).", "RPBE single point of a clean slab, with the search for lower states, in the DFT code (68 atoms): 593 s on 16 vCPUs (Intel Xeon 6975P-C).", "RPBE states of a free atom in the DFT code (1 atoms): 16 s on 8 vCPUs (AMD EPYC).", "RPBE points that settle a minimum, and its search for lower states, in the DFT code (69 atoms): 511 s on 16 vCPUs (AMD EPYC).", "RPBE points that settle a saddle, and its search for lower states, in the DFT code, 3 runs (69 atoms): 685 to 1,752 s each on 16 vCPUs (AMD EPYC, Intel Xeon)."]}